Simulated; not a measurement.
{"formula": "Cr2FeZnN", "space_group": "P4/mmm", "property": "magnetic ground state among collinear orders", "method": {"name": "r²SCAN", "program": "dft", "known_error": "On metals of V to Ni other than oxides and halides in our tests, it told rightly whether a magnet has a net moment or is an antiferromagnet in 82 of 96, made strong magnets' net moments 14% too large on average, and gave moments to 13 of 22 that have no magnetic order. Its competing phases and elements may have used any of our builds. Put on one zero, their energies agreed within 0.13 meV per atom in nine of ten, but about one magnetic run in fifty ended in another state."}, "notes": ["The moments are spins alone, and a site's is that within a sphere whose radius is about 0.4 of its atom's shortest bond.", "Plain r²SCAN's moments in the antiferromagnetic metals that we tested were about right where the measured ones are large, but 1 to 2 μB too high where those are about 2 μB or less. Plain r²SCAN also gives moments, small or large, to many metals that have no magnetic order.", "r²SCAN puts the magnetic metals Cr, Fe and Co too low in energy beside many of their compounds, so this crystal's energy above the hull may be too high."], "caution": "Some of these results are doubtful; see the notes after them.", "structure": {"cell": {"a": 3.977, "c": 3.744}, "sites": [["Cr", "2e", 0, 0.5, 0.5], ["Fe", "1a", 0, 0, 0], ["Zn", "1c", 0.5, 0.5, 0], ["N", "1b", 0, 0, 0.5]], "relaxed_in": "r²SCAN", "starting_structure": "a calculated one from the Alexandria database"}, "values": {"magnetic_order": "antiferromagnetic", "kind_of_order_is_decided_in_this_method": true, "net_moment_μB_per_formula_unit": 0.0, "site_moments_μB": {"Cr": [2.43, -2.43], "Fe": [2.11, -2.11], "Zn": [0.04, -0.04]}, "list_of_orders": [{"order": "the ground state's order (spins opposed in half of the Cr–Fe pairs at 2.76 Å, all of the Cr–Cr pairs at 2.82 Å, all at 3.82 Å, all of the Fe–Fe pairs at 3.82 Å and none of the bridged Cr–Cr pairs at 3.99 Å)", "energy_meV_per_magnetic_atom": -120}, {"order": "spins opposed in half of the Cr–Fe pairs at 2.76 Å, half of the Cr–Cr pairs at 2.82 Å, none at 3.82 Å, none of the Fe–Fe pairs at 3.82 Å and all of the bridged Cr–Cr pairs at 3.99 Å", "energy_meV_per_magnetic_atom": -108}, {"order": "spins opposed in half of the Cr–Fe pairs at 2.76 Å, half of the Cr–Cr pairs at 2.82 Å, all at 3.82 Å, all of the Fe–Fe pairs at 3.82 Å and all of the bridged Cr–Cr pairs at 3.99 Å", "energy_meV_per_magnetic_atom": -65}, {"order": "Cr opposed to Fe (spins opposed in all of the Cr–Fe pairs at 2.76 Å, none of the Cr–Cr pairs at 2.82 Å, none at 3.82 Å, none of the Fe–Fe pairs at 3.82 Å and none of the bridged Cr–Cr pairs at 3.99 Å)", "energy_meV_per_magnetic_atom": 0}]}, "ground_state": {"method": "r²SCAN", "program": "dft", "energy_above_hull_meV_per_atom": 186}, "notes_on_the_results": {"notes": ["By their coarse meshes of k-points, the list's energies can be several meV off.", "Spins are opposed in half of the Cr–Fe pairs at 2.73 Å and in all of the Cr–Cr pairs at 2.81 Å. The pairs that N bridges at over 140° are Fe–N–Fe at 3.74 Å (180°), all opposed; and Cr–N–Cr at 3.98 Å (180°), all parallel.", "This is the lowest state found from 15 collinear starts. The list's distances and energies, per Cr or Fe atom, are from rougher runs with fewer k-points, on the structure relaxed from parallel spins. With the two compared states relaxed and with the full k-points, this state lies 140 meV per Cr or Fe atom below the state that parallel spins led to. Some spins of a parallel start turned over by themselves, so there is no relaxed parallel state to compare with. The list leaves out further states, from −59 up.", "In its magnetic order, a distortion shifts atoms by up to 0.07 Å, which is averaged out in the structure that is given."]}}